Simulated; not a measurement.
{"formula": "TlAgHfS3", "space_group": "P2_1/m", "property": "orbital make-up of the electronic states", "method": {"name": "r²SCAN, with Löwdin's projections of the states", "program": "our DFT code", "known_error": "In our tests on 61 crystals, our DFT code and VASP agreed within 0.05 eV on a centre and 1 point on a share nine times in ten, but another choice of orbitals often changes a share by 10 to 60% of itself, and typically moves a centre by 0.1 eV, or by 0.3 for an early metal's d and 0.7 for a metal's p."}, "notes": ["Our DFT code projects the states on free atoms' orbitals, made orthogonal by Löwdin's method, and our own script averages over energy, so counts and shares are approximate.", "A shell's centre is the mean energy of the middle 80% of its filled states, over all its element's atoms, and its marks are the means around their 10% and 90% points. Its count includes its share of the bonds, so a formally empty shell has one too.", "Energies are from the valence-band top, and states are counted down to −12 eV, or −17 for Tl 6s, Tl 6p, Hf 5d and S 3p. A shell may have gaps between its marks, so its centre is a mean and needn't be a level. Weight in a distant band can pull a mark far out, and the centre too.", "The shares of the highest filled and the lowest empty state are means over any states that are degenerate with them. Those within 0.3 eV can differ, since a flatter band nearby can outweigh that state.", "The rest of the states lies in shells that aren't named, such as most elements' outer s, or in no orbital, as between the atoms. Most metals' empty p shells aren't projected on, so their neighbours' counts and shares take in part of that weight.", "These states are calculated without spin–orbit coupling, which would split Hf 5d and Tl 6p.", "The remaining notes are on the crystal's structure and ground state.", "r²SCAN puts Cu's and Ag's filled d levels too high, so such a compound's gap is typically 0.6 to 1.1 eV too narrow, and can close."], "structure": {"cell": {"a": 7.929, "b": 3.785, "c": 9.856, "beta": 109.16}, "sites": [["Tl", "2e", 0.2256, 0.25, 0.1979], ["Ag", "2e", 0.4464, 0.25, 0.8903], ["Hf", "2e", 0.81, 0.25, 0.3469], ["S", "2e", 0.3948, 0.25, 0.628], ["S", "2e", 0.7713, 0.25, 0.0838], ["S", "2e", 0.9534, 0.25, 0.626]], "relaxed_in": "r²SCAN", "starting_structure": "a calculated one from the Open Quantum Materials Database"}, "values": {"filled_shells": {"Tl 6s": {"electrons_per_atom": 1.9, "centre_eV": -4.6, "lower_mark_eV": -6.2, "upper_mark_eV": -1.7}, "Tl 6p": {"electrons_per_atom": 0.9, "centre_eV": null, "lower_mark_eV": null, "upper_mark_eV": -1.3}, "Ag 4d": {"electrons_per_atom": 9.7, "centre_eV": -4.03, "lower_mark_eV": -5.2, "upper_mark_eV": -1.9}, "Hf 5d": {"electrons_per_atom": 2.6, "centre_eV": null, "lower_mark_eV": null, "upper_mark_eV": -1.5}, "S 3p": {"electrons_per_atom": 4.7, "centre_eV": -2.71, "lower_mark_eV": -5.0, "upper_mark_eV": -0.8}}, "shares_within_0.3_eV_of_the_valence_band_top_percent": {"S 3p": 75, "Ag 4d": 16, "Hf 5d": 6, "Tl 6s": 1, "Tl 6p": 1, "the rest": 1}, "shares_within_0.3_eV_of_the_conduction_band_bottom_percent": {"Hf 5d": 67, "S 3p": 13, "Tl 6p": 7, "Ag 4d": 1, "the rest": 12}, "shares_of_the_highest_filled_state_percent": {"S 3p": 77, "Ag 4d": 16, "Hf 5d": 6, "the rest": 1}, "shares_of_the_lowest_empty_state_percent": {"Hf 5d": 67, "S 3p": 15, "Tl 6p": 4, "Ag 4d": 1, "the rest": 13}}, "ground_state": {"method": "r²SCAN", "program": "our DFT code", "energy_above_hull_meV_per_atom": 9, "magnetic_order": "none"}, "notes_on_the_results": {"notes": ["Part of Tl 6p lies far down, among the s bands, which pull its lower mark down to −12.7 eV, and can pull its centre too, which comes out at −4.84 eV, so neither is given as a value.", "Part of Hf 5d lies far down, among the s bands, which pull its lower mark down to −11.5 eV, and can pull its centre too, which comes out at −3.99 eV, so neither is given as a value."]}, "run_times": {"this_property": ["Our DFT code, r²SCAN single point with density of states (12 atoms, 84 k-points, 720-point k-mesh for the density of states): 30 s on 16 vCPUs (Intel Xeon)."]}}